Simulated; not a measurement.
{"formula": "La4Au3Ga", "space_group": "Pmm2", "property": "Bader charges", "method": {"name": "r²SCAN, with Bader's analysis of the density", "program": "our DFT code", "known_error": "In our tests on over 100 crystals, our DFT code's and VASP's mean charges of an element differed by 0.01 e in the median, and by about 0.3 e at most, in perchlorates, where our DFT code's match a calculation with all the electrons."}, "notes": ["Sites are numbered by element in the order of the structure's list, and are given only where an element's atoms differ by 0.05 e or more.", "A Bader charge is not an oxidation state: in a salt it's usually smaller, and in an alloy it also counts how the atoms share the space.", "Our own script averages the atoms' charges, and gives any maximum of the density on a bond between two like atoms of a non-metal or metalloid to those atoms.", "Electrons between the atoms, as in an electride, count as an atom's unless the density has a maximum there.", "The values leave out spin–orbit coupling."], "structure": {"cell": {"a": 4.097, "b": 4.716, "c": 11.55}, "sites": [["La", "1a", 0, 0, 0], ["La", "1b", 0, 0.5, 0.2723], ["La", "1c", 0.5, 0, 0.5024], ["La", "1d", 0.5, 0.5, 0.7741], ["Au", "1a", 0, 0, 0.7223], ["Au", "1b", 0, 0.5, 0.5507], ["Au", "1c", 0.5, 0, 0.2194], ["Ga", "1d", 0.5, 0.5, 0.0565]], "relaxed_in": "r²SCAN", "starting_structure": "a calculated one from the Alexandria database"}, "values": {"mean_charges_e": {"La": 1.43, "Au": -1.52, "Ga": -1.17}, "charges_of_unlike_sites_e": {"La1": 1.33, "La2": 1.47, "La3": 1.5, "La4": 1.45, "Au1": -1.49, "Au2": -1.48, "Au3": -1.59}, "mean_basin_volumes_Å3": {"La": 24.5, "Au": 32.1, "Ga": 28.7}}, "ground_state": {"method": "r²SCAN", "program": "our DFT code", "energy_above_hull_meV_per_atom": 35, "magnetic_order": "none"}, "run_times": {"this_property": ["Our DFT code, r²SCAN single point with Bader charges (8 atoms, 432 k-points): 69 s on 4 vCPUs (AMD EPYC)."]}}